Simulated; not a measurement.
{"material": "amorphous Ge₅₄Si₂₆Ti₂₀ oxide", "family": "optical oxide films and glasses", "design": {"base": "Ge", "second": "Ti", "second_percent": 20, "third": "Si", "third_percent": 26, "fourth": null, "fourth_percent": 0}, "nominal_atomic_percent": {"Ge": 18.0, "O": 66.67, "Si": 8.67, "Ti": 6.67}, "method": "One cell of this glass, which learned potentials quenched from the melt and DFT then relaxed. One cell's values scatter about the glass's. Springs kept the hot anions from pairing. So fast a quench leaves more disorder than a real glass has, and the composition may really crystallise or unmix. VASP then calculated the cells in r²SCAN+rVV10 at one k-point, without spin. A cell counts as relaxed if no force is over 0.15 eV/Å. A learned potential proposes how the ions follow a strain or a field, and directions in which it slides are pinned. That can leave one cell's modulus a fifth too high. The moduli are Voigt's averages, an upper bound. Neighbours are counted within 1.32 times the cation's usual distance to its three nearest anions, and their means are over the cations. The mean bond length averages each kind of bond's median. The formation energy is from the elements' crystals and molecules, whose runs had their own cutoff and k-meshes, with no correction. The electrons' responses are plain r²SCAN's. The spectrum is of independent electrons on a finer mesh, with the empty bands raised by HSE06's shift. Tauc's line is fitted where α is 30,000 to 200,000 per cm, and no gap is given where it ends well below the cells' lowest transitions. The index is at 633 nm, from ε∞ in a finite field, with that spectrum's dispersion.", "check_against_measurements": {"summary": "Against measurements on dense films and bulk glasses of oxides and oxynitrides, this method's mean error, and its root-mean-square error in a change, were: density 1% low and 5% (45 cases); Young's modulus 18% low and 21% (29 cases); index 1% high and 3% (34 cases); dielectric constant κ 3% low and 37% (76 cases); Tauc gap 13% low and 23% (31 cases, and 1 with no value). Over amorphous materials of all sorts, they were 1% high and 2% for 50 bond lengths, and 1% high and 13% for 53 coordination numbers. No formation energy or thermal conductivity was compared.", "properties": {"density": {"bar": "met", "least_change_taken_as_resolved": "12%"}, "Young's modulus": {"bar": "missed, with an error in a change of 21% (23% among films), against a bar of 11% and 64% for predicting no change", "least_change_taken_as_resolved": "26%"}, "refractive index": {"bar": "missed, with an error in a change of 4.1% among films, against a bar of 3.5% and 19% for predicting no change", "least_change_taken_as_resolved": "7%"}, "dielectric constant κ": {"bar": "missed, with an error in a change of 37% (45% among films), against a bar of 15% and 90% for predicting no change", "least_change_taken_as_resolved": "57%"}, "Tauc gap": {"bar": "missed, with an error in a change of 23%, against a bar of 9% and 39% for predicting no change", "least_change_taken_as_resolved": "26%"}, "mean bond length": {"bar": "missed, with an error in a change of 2.7% among films, against a bar of 2% and 22% for predicting no change", "least_change_taken_as_resolved": "4%"}, "mean coordination number": {"bar": "missed, with an error in a change of 13% (15% among films), against a bar of 10% and 69% for predicting no change", "least_change_taken_as_resolved": "17%"}}}, "atoms_in_the_cell": {"Ge": 18, "O": 66, "Si": 8, "Ti": 7}, "density_g_per_cm3": 3.353, "youngs_modulus_gpa": 57.852, "mean_coordination": 4.152, "mean_bond_length_angstrom": 1.745, "formation_energy_ev_per_atom": -2.312, "bulk_modulus_gpa": 39.738, "shear_modulus_gpa": 23.005, "failures": [], "structure_from_the_learned_potential": {"cubic_cell_side_angstrom": 11.351, "positions_angstrom": {"Ge": [[11.199, 0.02, 2.963], [5.005, 10.801, 10.057], [8.826, 1.677, 9.527], [0.895, 4.192, 4.018], [1.658, 7.228, 4.504], [6.328, 8.258, 1.281], [6.787, 11.195, 1.213], [9.876, 7.917, 4.967], [3.696, 9.191, 6.154], [7.519, 10.9, 7.231], [5.923, 8.385, 8.278], [7.943, 2.781, 0.843], [8.366, 2.997, 5.442], [5.523, 11.1, 4.754], [5.905, 5.245, 1.376], [10.193, 6.667, 10.894], [11.344, 1.73, 5.423], [5.345, 2.916, 6.322]], "O": [[6.535, 11.137, 10.828], [7.656, 1.256, 1.663], [4.64, 8.678, 1.273], [3.189, 5.487, 7.364], [2.48, 1.278, 8.628], [4.756, 8.013, 6.984], [4.606, 1.076, 4.057], [0.908, 3.34, 5.645], [9.515, 0.163, 3.478], [2.176, 3.797, 2.952], [4.082, 1.769, 6.59], [3.241, 10.591, 7.079], [7.381, 9.286, 7.933], [11.04, 2.639, 3.586], [1.755, 8.956, 0.767], [7.797, 2.804, 10.444], [7.352, 9.615, 1.727], [10.566, 7.812, 9.613], [2.78, 11.219, 2.379], [8.698, 10.791, 5.964], [9.459, 0.837, 10.978], [8.405, 4.291, 6.58], [2.288, 8.229, 5.774], [1.646, 5.545, 5.045], [8.556, 3.648, 3.834], [6.804, 2.2, 5.637], [0.353, 2.424, 10.911], [11.314, 7.533, 4.063], [0.748, 0.507, 4.38], [0.11, 0.617, 1.356], [10.193, 2.286, 8.69], [6.615, 6.246, 6.24], [8.878, 6.515, 7.725], [6.542, 6.723, 2.124], [0.487, 0.978, 6.938], [8.564, 6.045, 10.577], [7.822, 0.77, 8.404], [6.384, 6.773, 8.824], [4.904, 9.167, 9.434], [5.637, 3.971, 7.742], [0.407, 6.052, 7.486], [0.339, 0.166, 9.883], [11.273, 5.306, 10.668], [3.874, 2.305, 1.779], [5.993, 5.499, 10.995], [5.144, 11.301, 1.806], [9.004, 6.423, 5.12], [6.771, 3.779, 1.665], [7.032, 10.962, 3.911], [9.635, 1.902, 5.807], [4.766, 4.325, 5.412], [2.154, 7.437, 2.867], [5.942, 11.073, 6.454], [3.553, 10.873, 11.002], [10.586, 7.375, 1.067], [1.314, 3.67, 8.609], [10.445, 8.484, 6.529], [4.486, 9.675, 4.658], [4.955, 0.55, 8.732], [0.079, 9.677, 2.756], [9.508, 3.384, 1.414], [6.927, 8.01, 11.003], [10.88, 4.988, 3.168], [8.86, 9.001, 4.09], [4.299, 4.952, 1.937], [2.479, 4.067, 0.281]], "Si": [[4.029, 0.894, 2.534], [9.913, 3.669, 2.952], [7.031, 6.544, 10.325], [3.663, 0.69, 7.747], [11.078, 0.913, 11.182], [8.166, 5.88, 6.404], [3.196, 3.788, 1.711], [8.547, 10.571, 4.358]], "Ti": [[3.271, 9.892, 1.131], [5.044, 5.438, 6.854], [10.481, 7.284, 7.893], [1.082, 3.976, 10.459], [0.636, 8.199, 1.963], [0.64, 1.518, 8.619], [1.599, 4.788, 7.084]]}}, "structure_relaxed_by_dft": {"cubic_cell_side_angstrom": 11.313, "positions_angstrom": {"Ge": [[11.195, 0.005, 2.951], [4.994, 10.776, 10.037], [8.785, 1.722, 9.475], [0.905, 4.173, 4.006], [1.669, 7.21, 4.487], [6.335, 8.24, 1.264], [6.778, 11.173, 1.238], [9.84, 7.881, 4.944], [3.684, 9.177, 6.147], [7.494, 10.87, 7.199], [5.914, 8.357, 8.264], [7.931, 2.79, 0.828], [8.329, 2.972, 5.429], [5.498, 11.074, 4.727], [5.889, 5.246, 1.401], [10.144, 6.617, 10.857], [11.309, 1.716, 5.407], [5.297, 2.889, 6.293]], "O": [[6.519, 11.132, 10.81], [7.623, 1.288, 1.691], [4.64, 8.646, 1.213], [3.169, 5.496, 7.359], [2.468, 1.273, 8.681], [4.754, 7.999, 6.958], [4.564, 1.094, 4.049], [0.913, 3.33, 5.638], [9.503, 0.148, 3.448], [2.156, 3.749, 2.915], [4.004, 1.776, 6.584], [3.202, 10.557, 7.095], [7.376, 9.263, 7.928], [11.009, 2.615, 3.584], [1.741, 8.896, 0.708], [7.746, 2.845, 10.39], [7.367, 9.591, 1.72], [10.506, 7.801, 9.607], [2.75, 11.16, 2.371], [8.67, 10.745, 5.931], [9.398, 0.906, 10.959], [8.356, 4.262, 6.577], [2.272, 8.21, 5.771], [1.683, 5.519, 5.016], [8.525, 3.623, 3.821], [6.759, 2.171, 5.61], [0.399, 2.394, 10.848], [11.286, 7.486, 4.058], [0.77, 0.486, 4.378], [0.114, 0.604, 1.34], [10.168, 2.337, 8.66], [6.584, 6.231, 6.225], [8.857, 6.5, 7.709], [6.522, 6.723, 2.151], [0.496, 0.955, 6.921], [8.529, 5.953, 10.556], [7.793, 0.803, 8.354], [6.362, 6.736, 8.797], [4.894, 9.136, 9.426], [5.597, 3.956, 7.708], [0.393, 6.044, 7.438], [0.269, 0.14, 9.828], [11.255, 5.276, 10.602], [3.856, 2.278, 1.731], [5.93, 5.506, 10.98], [5.126, 11.244, 1.827], [8.974, 6.382, 5.101], [6.79, 3.803, 1.678], [7.008, 10.944, 3.877], [9.601, 1.882, 5.812], [4.723, 4.305, 5.376], [2.177, 7.416, 2.846], [5.902, 11.021, 6.435], [3.526, 10.848, 10.971], [10.547, 7.292, 1.086], [1.315, 3.644, 8.551], [10.404, 8.486, 6.498], [4.453, 9.65, 4.63], [4.948, 0.563, 8.705], [0.115, 9.621, 2.745], [9.508, 3.379, 1.394], [6.966, 7.978, 10.961], [10.85, 4.974, 3.167], [8.816, 8.954, 4.056], [4.289, 4.931, 1.972], [2.505, 4.074, 0.252]], "Si": [[3.997, 0.884, 2.522], [9.884, 3.655, 2.942], [7.01, 6.5, 10.292], [3.626, 0.694, 7.756], [11.025, 0.912, 11.14], [8.138, 5.855, 6.394], [3.196, 3.769, 1.694], [8.521, 10.529, 4.323]], "Ti": [[3.245, 9.838, 1.117], [5.008, 5.419, 6.814], [10.45, 7.298, 7.872], [1.112, 3.959, 10.399], [0.656, 8.148, 1.926], [0.627, 1.509, 8.595], [1.588, 4.778, 7.055]]}}, "run_times": ["melt and quench on the learned potential PET-MAD-S 1.6 (with VASP's single points, to correct its pressure), 6 runs (99 to 102 atoms): 3,785 to 10,207 s each on 4 vCPUs (AMD EPYC, Intel Xeon).", "r²SCAN+rVV10 relaxation in VASP, 6 runs (99 to 102 atoms): 848 to 2,842 s each on 16 vCPUs (AMD EPYC, Intel Xeon).", "r²SCAN response to a field in VASP, 4 runs (99 to 102 atoms): 1,240 to 4,559 s each on 16 vCPUs (AMD EPYC, Intel Xeon).", "r²SCAN response to a field in VASP (again, by damped steps, as the Born charges had missed their sum rule), 3 runs (99 to 102 atoms): 1,809 to 4,408 s each on 16 vCPUs (AMD EPYC, Intel Xeon).", "r²SCAN+rVV10 force constants in VASP, 4 runs (99 to 102 atoms): 1,253 to 2,084 s each on 16 vCPUs (AMD EPYC, Intel Xeon).", "r²SCAN+rVV10 elastic constants in VASP, 6 runs (99 to 102 atoms): 1,891 to 3,977 s each on 16 vCPUs (AMD EPYC, Intel Xeon).", "HSE06 levels in VASP, 4 runs (99 to 102 atoms): 318 to 375 s each on 16 vCPUs (AMD EPYC, Intel Xeon).", "r²SCAN optical spectrum in VASP, 4 runs (99 to 102 atoms): 772 to 1,516 s each on 16 vCPUs (AMD EPYC, Intel Xeon)."]}